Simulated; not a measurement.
{"title": "A matched pair for the selective deposition of Ru: Ru(dmbd)(CO)₃, with no inhibitor, on Ru(0001) and on SiOCH", "precursor": "Ru(dmbd)(CO)₃ [tricarbonyl(2,3-dimethylbutadiene)ruthenium]", "co-reactant": "H₂ [hydrogen]", "series": ["Selective deposition: Ru(dmbd)(CO)₃ [tricarbonyl(2,3-dimethylbutadiene)ruthenium], with no inhibitor, on two surfaces. The first is each member in turn, and the second is methylated amorphous SiO₂ (a model of SiOCH), with 2.8 Si–CH₃ and 1.4 OH per nm²", "Selective deposition: each precursor, with no inhibitor, on two surfaces. The first is bare Ru(0001), and the second is methylated amorphous SiO₂ (a model of SiOCH), with 2.8 Si–CH₃ and 1.4 OH per nm²", "Selective deposition: Ru(dmbd)(CO)₃ [tricarbonyl(2,3-dimethylbutadiene)ruthenium], with no inhibitor, on two surfaces. The first is bare Ru(0001), and the second is each member in turn"], "method": "Plane-wave PAW DFT, on periodic slabs. Learned potentials quenched any glass and proposed the poses and paths, and r²SCAN+rVV10 refined the lowest, so it gives the structures, bond lengths and charges. The other functionals' energies are single points on those structures, with hybrids only where the slab has a gap. A lower pose or path may exist, and only a few sorts of first reaction were searched.", "known_errors": "Such calculations failed our test of whether they predict a measured selectivity. A kinetic rule, which we fixed beforehand, turned their energies into a call of growth on one surface, on the other, or with no selectivity. It was right for 22 of 50 published cases (44%), where always saying “no selectivity” is right for 25. Of the 25 selective cases it got 6 and had 3 backwards, and it called 9 of the other 25 selective. Where all the functionals agreed it was right for 19 of 38. On 24 further cases it got 11, as does that same guess. This tests the slabs, the energies and that rule together, and says nothing of any one energy's accuracy. The simpler comparisons of rates that are given here weren't tested themselves, and neither they nor the methods' agreement should be read as a forecast of whether or where a film grows. Each surface is one small, ideal patch, which is taken to stay as it is. A rate is that of the most reactive site that was found, however scarce, so a face with few such sites can seem as reactive as one with many. Steps, grain boundaries, dirt, later reactions, the precursor's decomposition in the gas and the growth of nuclei are left out, so a ratio of first steps' rates isn't a film's selectivity. This method's transition states missed our check against measurements: r²SCAN+rVV10 put 18 of 19, mostly of small molecules on silicon and metals, lower against the gas than experiments do, and was off by 0.38 eV on average (76% of their mean size, or 3.7 decades in a rate at 250 °C), and rev-vdW-DF2 by 0.30 eV (59%). A second check judged r²SCAN+rVV10's mean errors by pass marks that we fixed beforehand. Its measurements are mostly of small molecules, and its desorptions mostly of weakly bound ones, near 200 K. The 55 free-energy barriers to desorption from metals were 22% off, mostly too high, which passes, but is no better than guessing one value for all (rev-vdW-DF2 was 30% off, mostly too low, and misses). Without Au and Ag r²SCAN+rVV10's error is 32%, which would miss. The 31 on bare oxides and graphite were 18% off, which passes (rev-vdW-DF2 was 29% off, and misses). The 20 prefactors of desorption were 1.5 decades off, mostly too high, which only just passes, but is no better than guessing one value for all. The 16 free-energy barriers to a first reaction on metals were 26% off, mostly too low, which misses (rev-vdW-DF2 was 26% off, mostly too low, and misses). The 14 free-energy barriers to a layer's decomposition on metals were 51% off, mostly too high, which misses, and is no better than guessing one value for all (rev-vdW-DF2 was 50% off, and misses). The worst was four times too high, in a perfect layer that left its fragments no free site, and 3 more layers gave no value. The 10 chances that a precursor reacts at a collision were 4.2 decades off, too high in 8, which misses, and is no better than guessing one value for all (rev-vdW-DF2 was 4.0 decades off, too high in 8, and misses). About half of those references are our estimates from the dose that saturates a face, whereas the calculation is for its best site. The 12 chances that H₂ or CH₄ reacts at a collision with a metal were 1.6 decades off, too high in 12, which passes (rev-vdW-DF2 was 1.0 decades off, too high in 10, and passes). The 43 full layers' densities were 27% off, which misses. On metals the outcome was right for 42 of 43 molecules that react on heating, and 18 of 27 that leave whole, which misses. Another 5 of its slowest cases hadn't ended. No rate was checked for a precursor of Mo, Ru or Hf, on a native oxide, or for any precursor on a layer. The SiOCH slab may not be in its lowest form. ", "definitions": "Energies are electronic ones, in eV, with no zero-point term. A binding energy, a top and a reaction energy count from the surface and the molecule apart, and are negative where they lie lower. A reaction's top is its highest saddle, or what stands in for one, and its products may lie higher still. Its barrier is that top above the whole molecule's bound state, as it's given. No barrier was searched between that state and the gas or a path's start, so the desorption barrier is taken as the binding's size. A reaction's values are those of the site where its path was followed, and its product may lie lower at another. A table of the fastest reaction's rates takes each method's own fastest at each temperature. A star marks what is bound to the surface, and ·H a molecule or ligand that has taken up a hydrogen.", "rates": {"about": "Rates are by transition-state theory, from each named method's energies on r²SCAN+rVV10's structures, with a value for each temperature. The spread is the range of the methods' logarithms. rev-vdW-DF2 and optB88-vdW are close kin, so their agreement shows little. Gases are ideal, with their translation, rigid rotation, symmetry number and spin. Calculated vibrations are r²SCAN+rVV10's harmonic ones, of the whole molecule and of the surface's light atoms that it engages. A small imaginary one counts as real, and any under 50 cm⁻¹ is raised to that. Estimated vibrations come from a rule of ours, which turns a gas's rigid motions into soft vibrations and is fitted to calculated ones, so their prefactors are only typical ones. On 919 calculated states, most of them outside that fit, it misses the free energy's thermal part by 12% on average (about 13-fold in a rate at 280 °C), and by far more with bulky ligands, so it's shifted to match a like calculated state where there is one. Where H₂ meets a precursor's fragment, the estimate for a top or an added product is instead the median of the like calculated ones, which misses those by 7% on average. Every site is taken to cover 0.2 nm², to match the calculated one, to ignore its neighbours and to trap each molecule that strikes it while it's empty. Desorption follows from that by detailed balance. “At once” marks a constant over kT/h, about 10¹³ s⁻¹, where this theory fails and no spread is given. A reaction's rate is how fast an unreacted site is converted for good, if that were its only reaction. A product can fall back until its by-product leaves, or until a further step uses it up, which is assumed to take a second. Only the time that a site spends unreacted is counted, so a rate can exceed that step's. A reaction with no barrier, whose product lies below the bound molecule, is taken straight from the gas, with no wait as that molecule, so its rate is an upper limit. An H atom that splits off an arriving molecule on a metal is assumed not to return. The rate includes the wait for a molecule, so it can't exceed the collisions, and methods that all reach that limit may still differ on the barrier. Tunnelling, other conformers and a weakly bound molecule's free gliding are left out, so the spread isn't the whole error. These are single steps on an ideal face, and not rates of growth.", "celsius": [150, 250, 350], "pressures_Pa": {"precursor": 10, "co-reactant": 100}}, "surfaces": {"Ru(0001)": {"is": "bare Ru(0001)", "work_function_eV": {"r²SCAN+rVV10": 5.15}}, "SiOCH": {"is": "methylated amorphous SiO₂ (a model of SiOCH), with 2.8 Si–CH₃ and 1.4 OH per nm²", "note": "This is one patch of 1.5 nm² of one glass, whose sites differ from each other and from other patches'. It has strained small rings, and hollows about 5 Å deep. Its methyls are all on top, where a real low-k film also has them inside, and often pores.", "slab's_band_edges_from_the_vacuum_eV": {"r²SCAN+rVV10": {"highest_filled": -7.73, "lowest_empty": -1.43}, "HSE06-D3(BJ)": {"highest_filled": -8.57, "lowest_empty": -1.24}}}}, "precursor_on_the_clean_surfaces": {"Ru(0001)": {"cell": "1.01 nm², 64 atoms before the gas, 3×3 k-points and 540 eV", "whole_molecule": {"held_by": "9 bonds between its C and the face's Ru, 3 bonds between its O and the face's Ru and 3 bonds between its Ru and the face's Ru", "shortest_distances_Å": {"its C to the face's Ru": 2.13, "its O to the face's Ru": 2.13, "its Ru to the face's Ru": 2.76}, "its_most_stretched_bond": "C–O, by 9%", "bader_charge_of_the_bound_molecule_e": -1.48, "binding_energy_eV": {"r²SCAN+rVV10": -4.14, "rev-vdW-DF2": -3.49, "optB88-vdW": -3.22, "spread": "0.92 eV (22%)"}, "vibrations": "calculated", "desorption": {"log10_prefactor_per_second_at_250_C": 20.8, "log10_rate_constant_per_second": {"r²SCAN+rVV10": [-28.4, -19.0, -12.6], "rev-vdW-DF2": [-20.7, -12.7, -7.4], "optB88-vdW": [-17.4, -10.1, -5.1], "spread": [11.0, 8.9, 7.5]}}}, "fastest_reaction_by_r²SCAN+rVV10_at_250_C": {"equation": "Ru(dmbd)(CO)₃ → Ru(dmbd)(CO)₂* + CO*", "doubts": ["Some of these results are doubtful; see the notes after them."], "sort": "scission of its Ru–CO bond", "bader_charge_of_the_gas's_atoms_at_its_end_e": -1.04, "reaction_energy_eV": {"r²SCAN+rVV10": -4.6, "rev-vdW-DF2": -3.95, "optB88-vdW": -3.8, "spread": "0.80 eV (17%)"}, "vibrations": "calculated", "notes_on_the_results": {"doubts": ["No barrier was found on the path to its product, so its rate is an upper limit.", "Its reaction energy is that of a lower form of the product, to which no way was calculated."]}}, "log10_rate_of_the_fastest_reaction_per_site_per_second": {"r²SCAN+rVV10": [4.2, 4.1, 4.1], "rev-vdW-DF2": [4.2, 4.1, 4.1], "optB88-vdW": [4.2, 4.1, 4.1], "spread": [0.0, 0.0, 0.0]}, "other_reactions": [{"equation": "Ru(dmbd)(CO)₃ → C₉H₉O₃Ru* + H*, by C–H scission", "doubts": ["Some of these results are doubtful; see the notes after them."], "r²SCAN+rVV10": {"top_eV": -3.85, "reaction_energy_eV": -4.82}, "notes_on_the_results": {"doubts": ["In its product's settled form a further bond (Ru–C) is 43% longer than in the gas, and so has all but parted.", "Its reaction energy is that of a lower form of the product, to which no way was calculated."]}}]}, "SiOCH": {"cell": "1.45 nm², 109 atoms before the gas, 1×1 k-points and 540 eV", "whole_molecule": {"held_by": "1 hydrogen bond between its O and the face's H", "shortest_distances_Å": {"its O to the face's H": 2.14}, "bader_charge_of_the_bound_molecule_e": 0.0, "binding_energy_eV": {"r²SCAN+rVV10": -0.69, "rev-vdW-DF2": -0.59, "optB88-vdW": -0.89, "HSE06-D3(BJ)": -0.77, "ωB97M-V": -0.72, "spread": "0.30 eV (43%)"}, "vibrations": "calculated", "desorption": {"log10_rate_constant_per_second": {"r²SCAN+rVV10": [11.8, "at once", "at once"], "rev-vdW-DF2": [12.9, "at once", "at once"], "optB88-vdW": [9.3, 11.1, 12.3], "HSE06-D3(BJ)": [10.8, 12.3, "at once"], "ωB97M-V": [11.3, 12.7, "at once"], "spread": [3.6, null, null]}}}, "fastest_reaction_by_r²SCAN+rVV10_at_250_C": {"equation": "O–H* + Ru(dmbd)(CO)₃ → O–Ru(CO)₃(dmbd·H)*", "doubts": ["Some of these results are doubtful; see the notes after them."], "sort": "addition of the face's O–H to its dmbd ligand and its Ru", "lengths_at_its_top_Å": {"O–H, parting": 1.56, "H–C, forming": 1.22, "Ru–O, forming": 2.97}, "bader_charge_of_the_gas's_atoms_at_its_end_e": 0.7, "barrier_eV": {"r²SCAN+rVV10": 1.22, "rev-vdW-DF2": 1.19, "optB88-vdW": 1.19, "HSE06-D3(BJ)": 1.28, "ωB97M-V": 1.23, "spread": "0.09 eV (7%)"}, "top_eV": {"r²SCAN+rVV10": 0.53, "rev-vdW-DF2": 0.6, "optB88-vdW": 0.3, "HSE06-D3(BJ)": 0.51, "ωB97M-V": 0.5, "spread": "0.30 eV (57%)"}, "reaction_energy_eV": {"r²SCAN+rVV10": -0.7, "rev-vdW-DF2": -0.55, "optB88-vdW": -0.91, "HSE06-D3(BJ)": -0.66, "ωB97M-V": -0.73, "spread": "0.36 eV (51%)"}, "vibrations": "calculated", "log10_prefactor_per_second_at_250_C": 12.1, "notes_on_the_results": {"doubts": ["By r²SCAN+rVV10 at 250 °C its product mostly falls back, so its rate rests on the assumed further step, and would be higher if that is quicker.", "A path with a saddle 0.34 eV lower was passed over, for its poorer product or its other stages."]}}, "log10_rate_of_the_fastest_reaction_per_site_per_second": {"r²SCAN+rVV10": [-9.1, -9.5, -9.6], "rev-vdW-DF2": [-10.1, -10.9, -9.9], "optB88-vdW": [-6.3, -7.4, -7.6], "HSE06-D3(BJ)": [-9.0, -9.9, -9.7], "ωB97M-V": [-8.7, -9.1, -9.5], "spread": [3.8, 3.5, 2.3]}, "other_reactions": [{"equation": "Ru(dmbd)(CO)₃ → Ru(dmbd)(CO)₂* + CO", "r²SCAN+rVV10": {"top_eV": 0.94, "reaction_energy_with_the_by_product_in_the_gas_eV": 1.06}}]}}, "co_reactant_on_the_clean_surface": {"Ru(0001)": {"cell": "1.01 nm², 64 atoms before the gas, 3×3 k-points and 510 eV", "doubts": ["Some of these results are doubtful; see the notes after them."], "whole_molecule": {"held_by": "2 bonds between its H and the face's Ru", "shortest_distances_Å": {"its H to the face's Ru": 1.7}, "its_most_stretched_bond": "H–H, by 28%", "bader_charge_of_the_bound_molecule_e": -0.07, "binding_energy_eV": {"r²SCAN+rVV10": -0.68, "rev-vdW-DF2": -0.51, "optB88-vdW": -0.43, "spread": "0.25 eV (37%)"}, "vibrations": "calculated", "desorption": {"log10_prefactor_per_second_at_250_C": 14.7, "log10_rate_constant_per_second": {"r²SCAN+rVV10": [7.1, 8.5, 9.5], "rev-vdW-DF2": [9.1, 10.2, 10.9], "optB88-vdW": [10.1, 11.0, 11.6], "spread": [3.0, 2.5, 2.1]}}}, "fastest_reaction_by_r²SCAN+rVV10_at_250_C": {"equation": "H₂ → H* + H*", "doubts": ["Some of these results are doubtful; see the notes after them."], "sort": "scission of its H–H bond", "lengths_at_its_top_Å": {"H–H, parting": 1.17}, "bader_charge_of_the_gas's_atoms_at_its_end_e": -0.56, "barrier_eV": {"r²SCAN+rVV10": 0.02, "rev-vdW-DF2": 0.03, "optB88-vdW": 0.04, "spread": "0.02 eV"}, "top_eV": {"r²SCAN+rVV10": -0.66, "rev-vdW-DF2": -0.48, "optB88-vdW": -0.38, "spread": "0.28 eV (42%)"}, "reaction_energy_eV": {"r²SCAN+rVV10": -1.38, "rev-vdW-DF2": -1.17, "optB88-vdW": -1.04, "spread": "0.34 eV (25%)"}, "vibrations": "calculated", "notes_on_the_results": {"doubts": ["By r²SCAN+rVV10 at 250 °C its H could return within a second, so its rate holds only if that H is carried off."]}}, "log10_rate_of_the_fastest_reaction_per_site_per_second": {"r²SCAN+rVV10": [6.3, 6.2, 6.2], "rev-vdW-DF2": [6.3, 6.2, 6.2], "optB88-vdW": [6.3, 6.2, 6.2], "spread": [0.0, 0.0, 0.0]}, "notes_on_the_results": {"doubts": ["The bound molecule has a bond far longer than in the gas (H–H, by 28%), so it's only loosely called whole."]}}}, "co_reactant_on_what_the_precursor_leaves_at_250_C": {"SiOCH": {"the_fragment": "It's the product of O–H* + Ru(dmbd)(CO)₃ → O–Ru(CO)₃(dmbd·H)*. The fragment is taken as given. By r²SCAN+rVV10 at 250 °C and 10 Pa it forms at 10^-7.8 s⁻¹ for each site, and falls back at 10^1.6 s⁻¹. ·H₂ marks a ligand that has taken up two hydrogens. An atom that is called the face's may be the fragment's.", "cell": "1.45 nm², 132 atoms before the gas, 1×1 k-points and 540 eV", "whole_molecule": {"held_by": "no bond or hydrogen bond, going by distances", "shortest_distances_Å": {"its H to the face's O": 2.68}, "bader_charge_of_the_bound_molecule_e": 0.0, "binding_energy_eV": {"r²SCAN+rVV10": -0.07, "rev-vdW-DF2": -0.08, "optB88-vdW": -0.1, "HSE06-D3(BJ)": -0.08, "ωB97M-V": -0.08, "spread": "0.03 eV"}, "vibrations": "calculated", "desorption": {"log10_prefactor_per_second_at_250_C": 12.6, "log10_rate_constant_per_second": {"r²SCAN+rVV10": [12.8, 12.8, 12.7], "rev-vdW-DF2": [12.7, 12.7, 12.7], "optB88-vdW": [12.4, 12.5, 12.5], "HSE06-D3(BJ)": [12.7, 12.7, 12.6], "ωB97M-V": [12.7, 12.7, 12.7], "spread": [0.4, 0.3, 0.2]}}}, "fastest_reaction_by_r²SCAN+rVV10_at_250_C": {"equation": "Ru(CO)₃(dmbd·H)* + H₂ → RuH(CO)₃* + dmbd·H₂", "doubts": ["Some of these results are doubtful; see the notes after them."], "sort": "transfer of its hydrogen to the fragment's dmbd·H", "lengths_at_its_top_Å": {"H–H, parting": 1.06, "H–C, forming": 1.55, "Ru–H, forming": 1.7}, "barrier_eV": {"r²SCAN+rVV10": 1.05, "rev-vdW-DF2": 1.06, "optB88-vdW": 1.09, "HSE06-D3(BJ)": 0.91, "ωB97M-V": 1.07, "spread": "0.18 eV (17%)"}, "top_eV": {"r²SCAN+rVV10": 0.98, "rev-vdW-DF2": 0.98, "optB88-vdW": 0.98, "HSE06-D3(BJ)": 0.82, "ωB97M-V": 0.99, "spread": "0.17 eV (17%)"}, "reaction_energy_with_the_by_product_in_the_gas_eV": {"r²SCAN+rVV10": 0.89, "rev-vdW-DF2": 0.85, "optB88-vdW": 1.04, "HSE06-D3(BJ)": 0.66, "ωB97M-V": 0.86, "spread": "0.38 eV (43%)"}, "the_same_with_the_product_settled_to_a_lower_form_which_the_rates_do_not_use_eV": {"r²SCAN+rVV10": 0.75, "rev-vdW-DF2": 0.75, "optB88-vdW": 0.87, "HSE06-D3(BJ)": 0.5, "ωB97M-V": 0.71, "spread": "0.37 eV (49%)"}, "desorption_barrier_of_the_by_product_eV": {"r²SCAN+rVV10": 0.79, "rev-vdW-DF2": 0.71, "optB88-vdW": 0.96, "HSE06-D3(BJ)": 0.74, "ωB97M-V": 0.87, "spread": "0.25 eV (32%)"}, "vibrations": "calculated", "log10_prefactor_per_second_at_250_C": 11.5, "notes_on_the_results": {"doubts": ["A stretch of its way has no located saddle, and a higher one may lie there."]}}, "log10_rate_of_the_fastest_reaction_per_site_per_second": {"r²SCAN+rVV10": [-7.3, -4.9, -3.1], "rev-vdW-DF2": [-7.3, -4.8, -2.8], "optB88-vdW": [-6.9, -4.2, -2.4], "HSE06-D3(BJ)": [-5.4, -3.5, -2.1], "ωB97M-V": [-5.7, -3.1, -1.3], "spread": [1.9, 1.8, 1.8]}, "other_reactions": [{"equation": "Ru(CO)₃(dmbd·H)* + H₂ → RuH(CO)₃(dmbd·H)* + H*, with that H on an atom that held the fragment", "r²SCAN+rVV10": {"top_eV": 1.14, "reaction_energy_eV": 0.38}, "notes_on_the_results": {"doubts": ["At 250 °C its product mostly falls back."]}}, {"equation": "Ru(CO)₃(dmbd·H)* + H₂ → Ru(CO)₂(dmbd·H)(H₂)* + CO", "doubts": ["Some of these results are doubtful; see the notes after them."], "r²SCAN+rVV10": {"top_eV": 1.34, "reaction_energy_with_the_by_product_in_the_gas_eV": 1.06}, "notes_on_the_results": {"doubts": ["Its saddle is very loose, or another motion's."]}}]}}, "comparison": {"about": "These are calculated steps on ideal slabs, and no forecast of whether or where a film grows, even where the methods agree. A rule that we built on such steps called 22 of 50 published cases of selective deposition rightly (44%), where always saying “no selectivity” gets 25. What follows comes from the same states as the rates above. The precursor's uptake is how often an empty site gains it for at least a second. Where the bound molecule stays that long, every collision is assumed to count, less any that a calculated saddle before that state turns back. Otherwise it's the collisions times the chance of its likeliest reaction that leaves its central atom there. It has a range where a product can fall back or carry that atom off, or where the whole molecule, if it ignored its neighbours, would fill most sites but leaves within a second, as the further step that uses that state up takes a second or no time. Where r²SCAN+rVV10 has a by-product leave within that second, its calculated exit is the further step, and gives no range.", "log10_of_the_precursor's_uptake_on_Ru(0001)_over_that_on_SiOCH": {"r²SCAN+rVV10": [13.3, "12.0 to 13.6", "11.1 to 13.7"], "rev-vdW-DF2": [14.3, "12.6 to 15.0", "11.6 to 14.0"], "optB88-vdW": [10.5, "9.7 to 11.5", "9.2 to 11.7"], "spread": [3.8, 3.5, 2.4]}, "at_250_C": "By r²SCAN+rVV10, on Ru(0001) the precursor binds by 4.1 eV and stays, and is assumed to be taken up at every collision, which is an upper limit, as any barrier on its way in is left out. On SiOCH the precursor is taken up by reacting (O–H* + Ru(dmbd)(CO)₃ → O–Ru(CO)₃(dmbd·H)*), at about 10^-9 s⁻¹, or at about 10^-8 s⁻¹ if that product, which can fall back, is used up at once. On SiOCH that reaction may have an easier way than the one that is given, so the rate may be too low. Its calculated uptake is at least tenfold faster on Ru(0001) by all 3 methods."}}